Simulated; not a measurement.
{"formula": "LaPd6Pt6", "space_group": "Immm", "property": "orbital make-up of the electronic states", "method": {"name": "r²SCAN, with Löwdin's projections of the states", "program": "our DFT code", "known_error": "In our tests on 61 crystals, our DFT code and VASP agreed within 0.05 eV on a centre and 1 point on a share nine times in ten, but another choice of orbitals often changes a share by 10 to 60% of itself, and typically moves a centre by 0.1 eV, or by 0.3 for an early metal's d and 0.7 for a metal's p."}, "notes": ["Our DFT code projects the states on free atoms' orbitals, made orthogonal by Löwdin's method, and our own script averages over energy, so counts and shares are approximate.", "A shell's centre is the mean energy of the middle 80% of its filled states, over all its element's atoms, and its marks are the means around their 10% and 90% points. Its count includes its share of the bonds, so a formally empty shell has one too.", "Energies are from the Fermi level, and states are counted down to −12 eV, or −17 for La 5d. A shell may have gaps between its marks, so its centre is a mean and needn't be a level. Weight in a distant band can pull a mark far out, and the centre too.", "Densities of states are of both spins, and are converged to about 5%, except beside narrow peaks and in dips. Those at the Fermi level are averaged over about 0.1 eV, so beside a steep edge they take in its tail.", "The rest of the states lies in shells that aren't named, such as most elements' outer s, or in no orbital, as between the atoms. Most metals' empty p shells aren't projected on, so their neighbours' counts and shares take in part of that weight.", "The d shell of La is wide enough to take in part of the neighbours' states, so its weight in the filled states and at the Fermi level can be too high.", "The f shell of La is empty in the free atom, so its count is mixed in from other states, and its weight in the filled states and at the Fermi level depends much on the projection.", "These states are calculated without spin–orbit coupling, which would split Pt 5d."], "structure": {"cell": {"a": 5.311, "b": 9.032, "c": 9.128}, "sites": [["La", "2a", 0, 0, 0], ["Pd", "4g", 0, 0.3474, 0], ["Pd", "4i", 0, 0, 0.3489], ["Pd", "4j", 0.5, 0, 0.2058], ["Pt", "4h", 0, 0.2711, 0.5], ["Pt", "8k", 0.25, 0.25, 0.25]], "relaxed_in": "r²SCAN", "starting_structure": "a calculated one from the Alexandria database"}, "values": {"filled_shells": {"La 5d": {"electrons_per_atom": 1.9, "centre_eV": -3.13, "lower_mark_eV": -5.6, "upper_mark_eV": -0.9}, "La 4f": {"electrons_per_atom": 0.2, "centre_eV": -2.09, "lower_mark_eV": -4.6, "upper_mark_eV": -0.6}, "Pd 4d": {"electrons_per_atom": 9.3, "centre_eV": -2.42, "lower_mark_eV": -4.7, "upper_mark_eV": -0.6}, "Pt 5d": {"electrons_per_atom": 8.9, "centre_eV": -3.32, "lower_mark_eV": -5.6, "upper_mark_eV": -0.7}}, "states_at_the_fermi_level_per_eV_per_atom": 1.16, "mean_states_per_eV_per_atom_in_ranges_from_the_fermi_level": {"−1.5 to 0 eV": 1.6, "−0.3 to 0 eV": 1.07, "0 to 0.3 eV": 0.89, "0 to 1.5 eV": 0.46}, "shares_at_the_fermi_level_percent": {"Pt 5d": 49, "Pd 4d": 42, "La 5d": 1, "the rest": 8}, "states_at_the_fermi_level_per_eV_per_atom_of_its_element": {"La 5d": 0.2, "La 4f": 0.023, "Pd 4d": 1.04, "Pt 5d": 1.22}}, "ground_state": {"method": "r²SCAN", "program": "our DFT code", "energy_above_hull_meV_per_atom": 34, "magnetic_order": "none"}, "notes_on_the_results": {"notes": ["Within 1.5 eV of the Fermi level the density of states, per eV and atom and averaged over about 0.1 eV, is highest (2.09) at −0.80 eV. Within 1.5 eV of the Fermi level it is lowest (0.26) at +1.30 eV."]}, "run_times": {"this_property": ["Our DFT code, r²SCAN single point with density of states (13 atoms, 8×8×8 k-mesh, 14×14×14 k-mesh for the density of states): 65 s on 16 vCPUs (AMD EPYC)."]}}